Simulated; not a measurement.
{"formula": "Mg2HfO4", "space_group": "Fd-3m", "property": "Bader charges", "method": {"name": "r²SCAN, with Bader's analysis of the density", "program": "our DFT code", "known_error": "In our tests on over 100 crystals, our DFT code's and VASP's mean charges of an element differed by 0.01 e in the median, and by about 0.3 e at most, in perchlorates, where our DFT code's match a calculation with all the electrons."}, "notes": ["A Bader charge is not an oxidation state: in a salt it's usually smaller, and in an alloy it also counts how the atoms share the space.", "Our own script averages the atoms' charges, and gives any maximum of the density on a bond between two like atoms of a non-metal or metalloid to those atoms.", "The values leave out spin–orbit coupling.", "The remaining notes are on the crystal's structure and ground state.", "The gap in r²SCAN is typically 20 to 30% too narrow, by our tests."], "values": {"mean_charges_e": {"Mg": 1.76, "Hf": 2.55, "O": -1.52}, "mean_basin_volumes_Å3": {"Mg": 4.6, "Hf": 12.1, "O": 14.6}}, "structure": {"origin_choice": 2, "cell": {"a": 8.603}, "sites": [["Mg", "16c", 0, 0, 0], ["Hf", "8b", 0.375, 0.375, 0.375], ["O", "32e", 0.2433, 0.2433, 0.2433]], "relaxed_in": "r²SCAN", "starting_structure": "a calculated one from the Open Quantum Materials Database"}, "ground_state": {"method": "r²SCAN", "program": "our DFT code", "energy_above_hull_meV_per_atom": 78, "magnetic_order": "none"}, "run_times": {"this_property": ["Our DFT code, r²SCAN single point with Bader charges (14 atoms, 6×6×6 k-mesh): 8 s on 4 vCPUs (AMD EPYC)."]}}